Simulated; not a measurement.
{"formula": "GaP", "space_group": "F-43m", "property": "a dopant's or impurity's charge states, levels and formation energy", "of": {"defect": "V on Ga's site"}, "series": ["Guests on Ga's site in GaP (F-43m)", "V on Ga's site in different crystals"], "results": {"r²SCAN": {"method": {"name": "r²SCAN supercell at one k-point, searched from several starting structures in PBEsol, corrected for its size, and set against HSE06's band edges, with the energies of the states that are stable or nearly so from a larger supercell of 128 atoms", "program": "VASP 6.6.1 for the supercells and the alignment of the band edges, and our DFT code for the host's permittivities, gap in HSE06 and competing phases, with our own scripts for the search, the relaxations and the size correction", "known_error": "As it's run here, against 45 measured levels of 3d metals on a site (19 in Si or Ge), this method was 0.21 eV off on average, or 17% of the gap (101% at worst), and mostly too high, where guessing mid-gap is 24% off. Any that it didn't find in the gap (8) count as at its edge. That missed our pass mark, since it often mistook the change from one guest to another. As it's run here, 30 levels of 3d metals were 0.19 eV from measured ones on average, or 22% of their mean depth, and mostly too high. Any that it didn't find in the gap (1) count as at its edge. The tests of the method as it's run here weren't blind: the calculation, and our rules for which values count, were refined after results on those cases had been seen, though nothing was fitted to them. With earlier builds and no larger supercell, a blind test passed our mark on 28 levels of Ti to Cu, nearly all in tetrahedral semiconductors, whose depths were 0.18 eV from measured ones on average (21% of the mean depth), though both in gaps of over 3.5 eV were 0.8 eV too high. Formation energies were checked only for 8 interstitial 3d metals in Si, and were 0.43 eV (16%) from measured ones on average, and mostly too low.", "formation_energies": "They are VASP's, all lowered by 0.04 eV, which is our DFT code's difference from it on single points at a charge of 0, each with its own elements. That is because VASP's PAW files here are lighter."}, "values": {"host_band_gap_in_HSE06_eV": 2.26, "stable_charges": [0, -1], "transition_levels": [{"charges": "0/-1", "above_valence_band_eV": 1.7, "below_conduction_band_eV": 0.56}], "formation_energy_with_fermi_level_at_valence_band_top_eV": {"+1": 1.44, "0": 1.42, "-1": 3.12, "-2": 5.73}, "formation_energy_with_fermi_level_in_mid_gap_eV": 1.42, "growth_for_these_energies": {"favours_the_defect": "most", "chemical_potentials_from_elements_at_0_K_eV": {"V": -1.72, "Ga": -0.93}, "in_equilibrium_with": ["solid VP from the Materials Project"]}, "unpaired_electrons": {"0": 2, "-1": 3}, "capture_of_a_carrier": {"charge_before": -1, "captures": "hole", "zero_phonon_line_eV": 1.7, "relaxation_energy_eV": 0.17, "mean_phonon_energy_meV": 28, "huang_rhys_factor": 5.8, "classical_barrier_to_nonradiative_capture_eV": 3.58, "emission_peak_if_radiative_eV": 1.54, "emission_width_at_300_K_eV": 0.23}}, "bader_charges": {"method": "Bader's partition of r²SCAN's density in our DFT code, on VASP's structures and spins, in units of e. They are usually much smaller than formal charges.", "by_the_cell's_charge": {"0": {"guest": 1.31, "atom_that_it_replaces": 0.92, "nearest_neighbours": [{"element": "P", "count": 4, "mean_charge": -1.02, "in_the_perfect_crystal": -0.92}]}, "−1": {"guest": 1.18, "atom_that_it_replaces": 0.92, "nearest_neighbours": [{"element": "P", "count": 4, "mean_charge": -1.04, "in_the_perfect_crystal": -0.92}]}}}, "second_code": {"method": "Our DFT code repeated the stable states in r²SCAN as single points on VASP's structures and spins, with its own PAW files and its own energies of the elements. It then searched each for a lower electronic state, with the spin free and the atoms held. The structures, the band edges, any change in a larger supercell and any hydrogen-like estimate are taken from the first calculation, so those aren't checked.", "levels_above_valence_band": {"(0/−1)": {"VASP_eV": 1.7, "dft_eV": 1.7, "difference_as_percent_of_the_gap": -0.3}}, "formation_energy_from_the_elements_in_mid_gap": {"VASP_eV": 0.67, "dft_eV": 0.63, "difference_as_percent": -5.6}, "search_by_charge": {"0": "It found no state more than 0.05 eV lower.", "−1": "It found no state more than 0.05 eV lower."}}}, "HSE06": {"method": {"name": "HSE06 supercell at one k-point, with the atoms relaxed from where r²SCAN left them after a search in PBEsol, and corrected for its size, with r²SCAN's changes of energy in a larger supercell of 128 atoms", "program": "Our DFT code, after the semilocal runs in VASP 6.6.1, with our own scripts for the search, the relaxations and the size correction", "known_error": "As it's run here, against 45 measured levels of 3d metals on a site (19 in Si or Ge), this method was 0.18 eV off on average, or 16% of the gap (101% at worst), where guessing mid-gap is 24% off. Any that it didn't find in the gap (7) count as at its edge. That missed our pass mark, since it often mistook the change from one guest to another. As it's run here, 30 levels of 3d metals were 0.18 eV from measured ones on average, or 21% of their mean depth. Any that it didn't find in the gap (5) count as at its edge. The tests of the method as it's run here weren't blind: the calculation, and our rules for which values count, were refined after results on those cases had been seen, though nothing was fitted to them."}, "values": {"host_band_gap_eV": 2.26, "stable_charges": [0, -1], "transition_levels": [{"charges": "0/-1", "above_valence_band_eV": 1.61, "below_conduction_band_eV": 0.65}], "capture_of_a_carrier": {"charge_before": -1, "captures": "hole", "zero_phonon_line_eV": 1.61, "relaxation_energy_eV": 0.21, "mean_phonon_energy_meV": 29, "huang_rhys_factor": 7.1, "classical_barrier_to_nonradiative_capture_eV": 2.36, "emission_peak_if_radiative_eV": 1.4, "emission_width_at_300_K_eV": 0.26}}}, "DD-RSH-CAM": {"method": {"name": "DD-RSH-CAM supercell at one k-point, with the atoms relaxed from where r²SCAN left them after a search in PBEsol, and corrected for its size, with r²SCAN's changes of energy in a larger supercell of 128 atoms", "program": "Our DFT code, after the semilocal runs in VASP 6.6.1, with our own scripts for the search, the relaxations and the size correction", "known_error": "As it's run here, against 42 measured levels of 3d metals on a site (19 in Si or Ge), this method was 0.23 eV off on average, or 19% of the gap (89% at worst), where guessing mid-gap is 24% off. Any that it didn't find in the gap (7) count as at its edge. That missed our pass mark, since it often mistook the change from one guest to another. It gave no value for 3 more. As it's run here, 27 levels of 3d metals were 0.44 eV from measured ones on average, or 51% of their mean depth. We count that as a miss. Any that it didn't find in the gap (7) count as at its edge. It gave no value for 3 more, which may be the harder ones. The tests of the method as it's run here weren't blind: the calculation, and our rules for which values count, were refined after results on those cases had been seen, though nothing was fitted to them."}, "values": {"host_band_gap_eV": 2.31, "stable_charges": [0, -1], "transition_levels": [{"charges": "0/-1", "above_valence_band_eV": 1.62, "below_conduction_band_eV": 0.7}], "capture_of_a_carrier": {"charge_before": -1, "captures": "hole", "zero_phonon_line_eV": 1.62, "relaxation_energy_eV": 0.23, "mean_phonon_energy_meV": 31, "huang_rhys_factor": 7.4, "classical_barrier_to_nonradiative_capture_eV": 2.12, "emission_peak_if_radiative_eV": 1.39, "emission_width_at_300_K_eV": 0.27}}}}, "formation_energy_from_the_elements_in_mid_gap": {"about": "The guest comes from its element at 0 K, and any atom that it replaces returns to its own, so no compound limits their chemical potentials. The Fermi level is in the middle of HSE06's gap, and each method has its own lowest charge there. The elements have r²SCAN's structures and magnetic orders in each method, but for weak moments and moves worth under 0.05 eV, and any change that r²SCAN found in a larger supercell is added in each. Unless it's noted otherwise, the r²SCAN and rev-vdW-DF2 values are VASP's, shifted by our DFT code's difference from it on single points in r²SCAN. The HSE06 value comes from the same code and supercells as its levels, with no dispersion forces. The rev-vdW-DF2 value comes from single points in VASP on r²SCAN's structures and spins, at each charge within 0.5 eV of the lowest in r²SCAN. HSE06's and rev-vdW-DF2's formation energies haven't been checked against measurements. HSE06's value rests on elemental V, and a hybrid is poorly suited to a metal with partly filled d bands.", "r²SCAN": {"program": "VASP, shifted towards our DFT code", "charge": 0, "energy_eV": 0.63}, "HSE06": {"program": "our DFT code", "charge": 0, "energy_eV": 0.15, "by_charge_with_fermi_level_at_valence_band_top_eV": {"0": 0.15, "−1": 1.76}}, "rev-vdW-DF2": {"program": "VASP, shifted towards our DFT code", "charge": 0, "energy_eV": 1.08}, "agreement": {"on_the_sign": "they agree", "spread_eV": 0.93, "spread_as_percent_of_the_mean_size": 150}}, "explaining_quantities": {"about": "These are for the first supercell, and the charges that came out stable, except those whose energy is only an estimate. Each functional relaxes from the last one's structure, and stops once it's predicted to gain under 8 meV more (16 in r²SCAN, after its first step), so distances may be a few hundredths of an Å off its own minimum, or still the last one's. One k-point can split bonds that should be equal, by as much as 6% for a soft centre in a narrow gap, and so a splitting of that size doesn't show a real distortion. A guest's move off its site may be false too. Orbitals are Kohn–Sham ones at the supercell's one k-point, which misses the band edges, and count from that functional's own valence-band top with no correction for the cell's charge, so they aren't transition levels. The nearest atoms needn't all be bonded.", "host_band_edges_on_r²SCAN's_structure_with_the_mean_potentials_aligned": {"r²SCAN": {"valence_band_top_eV": 0.0, "conduction_band_bottom_eV": 1.85}, "HSE06": {"valence_band_top_eV": -0.25, "conduction_band_bottom_eV": 2.01}}, "host_static_permittivity_in_r²SCAN_principal_values": [11.4, 11.4, 11.4], "r²SCAN": {"moments_and_shares": "within VASP's atomic spheres", "nearest_atoms_of_the_replaced_atom_Å": {"P": [2.36, 2.36, 2.36, 2.36]}, "by_charge": {"0": {"nearest_atoms_Å": {"P": [2.37, 2.37, 2.39, 2.39]}, "guest_off_its_site_Å": 0.06, "largest_move_of_a_host_atom_Å": 0.04, "the_cell's_moment_μB": 2, "highest_filled_orbital": {"eV": -0.15, "percent_on_the_guest": 55}, "lowest_empty_orbital": {"eV": 1.42, "percent_on_the_guest": 69}}, "-1": {"nearest_atoms_Å": {"P": [2.38, 2.38, 2.38, 2.38]}, "guest_off_its_site_Å": 0.09, "largest_move_of_a_host_atom_Å": 0.1, "the_cell's_moment_μB": 3, "moment_on_the_guest_μB": 2.24, "highest_filled_orbital": {"eV": 1.21, "percent_on_the_guest": 71}, "lowest_empty_orbital": {"eV": 2.02, "percent_on_the_guest": 66}}}}, "HSE06": {"moments_and_shares": "Hirshfeld's and Voronoi's, in our DFT code", "nearest_atoms_of_the_replaced_atom_Å": {"P": [2.36, 2.36, 2.36, 2.36]}, "by_charge": {"0": {"nearest_atoms_Å": {"P": [2.36, 2.36, 2.38, 2.38]}, "guest_off_its_site_Å": 0.07, "largest_move_of_a_host_atom_Å": 0.04, "the_cell's_moment_μB": 2, "moment_on_the_guest_μB": 1.93, "highest_filled_orbital": {"eV": -0.25, "percent_on_the_guest": 2}, "lowest_empty_orbital": {"eV": 1.97, "percent_on_the_guest": 47}}, "-1": {"nearest_atoms_Å": {"P": [2.39, 2.39, 2.39, 2.39]}, "guest_off_its_site_Å": 0.1, "largest_move_of_a_host_atom_Å": 0.12, "the_cell's_moment_μB": 3, "moment_on_the_guest_μB": 2.47, "highest_filled_orbital": {"eV": 0.85, "percent_on_the_guest": 51}, "lowest_empty_orbital": {"eV": 2.63, "percent_on_the_guest": 26}}}}, "DD-RSH-CAM": {"moments_and_shares": "Hirshfeld's and Voronoi's, in our DFT code", "nearest_atoms_of_the_replaced_atom_Å": {"P": [2.36, 2.36, 2.36, 2.36]}, "by_charge": {"0": {"nearest_atoms_Å": {"P": [2.37, 2.37, 2.39, 2.39]}, "guest_off_its_site_Å": 0.07, "largest_move_of_a_host_atom_Å": 0.05, "the_cell's_moment_μB": 2, "moment_on_the_guest_μB": 1.98, "highest_filled_orbital": {"eV": -0.24, "percent_on_the_guest": 2}, "lowest_empty_orbital": {"eV": 2.2, "percent_on_the_guest": 43}}, "-1": {"nearest_atoms_Å": {"P": [2.41, 2.41, 2.41, 2.41]}, "guest_off_its_site_Å": 0.11, "largest_move_of_a_host_atom_Å": 0.14, "the_cell's_moment_μB": 3, "moment_on_the_guest_μB": 2.57, "highest_filled_orbital": {"eV": 0.55, "percent_on_the_guest": 45}, "lowest_empty_orbital": {"eV": 2.74, "percent_on_the_guest": 3}}}}}, "structure": {"host": {"relaxed_in": "r²SCAN", "relaxed_by": "our DFT code", "cell": {"a": 5.452}, "sites": [["Ga", "4a", 0, 0, 0], ["P", "4c", 0.25, 0.25, 0.25]], "starting_structure": "a measured one from the Crystallography Open Database"}, "defect_in_r²SCAN": {"supercell_vectors_Å": [[-8.178, 0.0, 8.178], [0.0, 8.178, 8.178], [-8.178, 8.178, 0.0]], "the_16_nearest_atoms_from_the_guest_by_charge_Å": {"0": [["P", 1.38, -1.33, -1.39], ["P", -1.4, -1.33, 1.38], ["P", 1.36, 1.43, 1.35], ["P", -1.36, 1.42, -1.36], ["Ga", 2.73, -2.68, 0.0], ["Ga", 0.0, -2.68, 2.73], ["Ga", -0.01, -2.68, -2.74], ["Ga", -2.75, -2.68, -0.01], ["Ga", 2.72, 0.06, 2.72], ["Ga", -2.73, 0.06, -2.73], ["Ga", -2.74, 0.07, 2.73], ["Ga", 2.73, 0.07, -2.74], ["Ga", -0.01, 2.79, 2.72], ["Ga", 2.72, 2.79, -0.01], ["Ga", -2.73, 2.79, 0.0], ["Ga", 0.0, 2.79, -2.73]], "-1": [["P", 1.43, 1.26, 1.42], ["P", -1.31, -1.44, 1.37], ["P", 1.37, -1.43, -1.32], ["P", -1.41, 1.31, -1.41], ["Ga", -2.71, 2.64, 0.0], ["Ga", 0.01, 2.64, -2.72], ["Ga", 0.04, 2.63, 2.75], ["Ga", 2.75, 2.63, 0.04], ["Ga", -2.69, -0.1, 2.74], ["Ga", 2.74, -0.1, -2.69], ["Ga", -2.72, -0.08, -2.72], ["Ga", -2.69, -2.79, 0.04], ["Ga", 0.05, -2.79, -2.7], ["Ga", 2.76, -0.08, 2.76], ["Ga", 2.74, -2.8, 0.0], ["Ga", 0.01, -2.8, 2.74]]}}}, "notes": {"on all the methods": ["Charges from +2 to −4 were calculated, in a supercell of 54 atoms whose images lie 11.6 Å apart. There, at one mean-value k-point, away from Γ, VASP relaxed 57 defect structures with PBEsol, and then, with r²SCAN, the best at each charge that the defect held. A relaxation stops, often at its first step in the second functional, once it is predicted to gain under 4 meV more in the first or 8 meV in the second (16 after its first step), and that gain is counted. One that runs out of steps may have up to 50 meV left. The size correction (after Kumagai and Oba) uses a static permittivity of 11.4. Of the structures in PBEsol, 20 began from random distortions, at charges of +2, +1, 0, −1 and −2. Where PBEsol left other forms near the best there, the lowest few were relaxed in r²SCAN too. That stage found no clearly lower state that is counted.", "Only the nearest neighbours are listed, so longer bonds may be left out.", "Every value leaves out spin–orbit coupling, which in r²SCAN narrows the host's gap by 0.03 eV (1%).", "The host was relaxed with its symmetry kept. On a coarser k-mesh that both codes took, VASP's gap with the supercell's PAW files differs from our DFT code's in HSE06 by +0.000 eV (+0.0%), and in DD-RSH-CAM by +0.011 eV (+0.5%).", "DD-RSH-CAM's share of exact exchange comes from the electronic permittivity in r²SCAN, and wasn't made self-consistent. Fitted to the screening in the random-phase approximation on r²SCAN's bands, its inverse range is 1.25 Å⁻¹.", "The search can still miss a lower structure. In 91 settled defects of a random sample, twelve further random starting structures at each charge that they held lowered the least energy at some Fermi level by over 0.1 eV in 11, in r²SCAN's first supercell. The median of those falls was 0.4 eV (17% of the gap), and the largest 1.9 eV. Counting unstable charges too, 27 of 424 states fell by over 0.1 eV. This record's values include no such further random structures.", "To scale any error here, 0.1 eV is 4.4% of this crystal's gap in HSE06. The tests and other runs of ours that the methods' notes cite mostly used earlier builds of the programs."], "on r²SCAN": ["Aligned by the mean electrostatic potential, HSE06's valence-band top lies 0.25 eV below r²SCAN's, and its conduction-band bottom 0.16 eV above r²SCAN's, whose gap is 1.85 eV with the supercell's settings. Unless it is said below, a deep level stays put while those edges move, so its depth changes by that edge's shift.", "With r²SCAN, VASP also relaxed the states that are stable or nearly so in a larger supercell, of 128 atoms whose images lie 15.4 Å apart, and corrected them likewise. That changed their energies by +0.02 eV at 0 and +0.06 eV at −1. One more state was run in that cell, but at a charge of +1, a carrier that was held in the first cell didn't stay localised there by our test, which can be too strict, so its energy is less sure. The results include those changes, while the structures and the relaxation that follows a capture are the first cell's. Any other charge takes the change of the nearest one that was repeated. Counting from the valence-band top, the first cell alone gave (0/−1) at 1.67 eV.", "No positive state was found to be stable in the gap (though the crossing (+1/0) lies only 0.02 eV inside the valence band).", "At a charge of 0, with two unpaired electrons and 86% of the atoms' spin on one V, it has 4 P at 2.38 Å, where Ga had 4 P at 2.36 Å. At a charge of −1, with three unpaired electrons and 85% of the atoms' spin on one V, it has 4 P at 2.38 Å, where Ga had 4 P at 2.36 Å.", "At a charge of −1 the defect can capture a hole from the valence-band top, which frees 1.70 eV. The atoms then move, by 1.8 amu^½ Å in mass-weighted distance, and give 0.17 eV to phonons, so the emission peaks at 1.54 eV. Of that relaxation, 0.03 eV is the correction for the cell's size, mostly for the ions' polarisation beyond it. The motion and its forces are only those within the cell. By the forces that set off that motion, the phonons' mean energy is 28 meV, and so the Huang–Rhys factor is 5.8. That makes the band 0.16 eV wide at half its height in the cold, and 0.23 eV at 300 K. The two states' parabolas cross 3.6 eV up, which is the classical barrier to capture without light. Any error in HSE06's gap passes into these energies. Stiff modes rule the phonons' mean energy, so the Huang–Rhys factor is a lower bound. This isn't the light of a transition within V's own d or f shells, which wasn't calculated. In our tests of an earlier version of this method in GaN, emission peaks were 0.15 to 0.9 eV too low, or 4 to 26% of its gap.", "Where V has a partly filled d or f shell, its levels are less sure, since r²SCAN misplaces such a shell.", "With the Fermi level at the valence-band top, the formation energy is 8.82 eV at a charge of −3 and 12.40 eV at −4. By these runs those charges are never stable, and in a larger cell the defect may not keep them.", "The chemical potentials rest on energies at 0 K in r²SCAN, by our DFT code, of the elements, the host and any competing phases, each relaxed within its symmetry and searched for lower magnetic states in small cells. Those phases were picked from lists of known and predicted crystals by earlier calculations and learned potentials' estimates, so one may have been missed. Unmeasured cells that seem to be only the host with a little of the guest weren't counted.", "The formation energy depends only on the difference between the two chemical potentials, and other pairs may give the same."], "on HSE06": ["Our DFT code then relaxed the perfect cell and eight of the defect's structures in HSE06, on the same lattice. The perfect cell's atoms hardly moved. The valence-band top is the perfect cell's highest level, moved by HSE06's step from its k-point to the true top, and the gap of 2.3 eV is HSE06's by our DFT code.", "At each structure's end our DFT code searched for a lower electronic state, with the net spin free. The atoms were held in that search, so it can miss a state that is lower only once they have moved. At a charge of −4 it found a state 0.04 eV lower, with a net moment of 0.0 μB, which isn't counted, since a carrier is in a band or a wide orbital there, which gains too much by exchange with itself in so small a cell.", "With r²SCAN, VASP also relaxed the states that are stable or nearly so in a larger supercell, of 128 atoms whose images lie 15.4 Å apart, and corrected them likewise. That changed their energies by +0.02 eV at 0 and +0.06 eV at −1. One more state was run in that cell, but at a charge of +1, a carrier that was held in the first cell didn't stay localised there by our test, which can be too strict, so its energy is less sure. HSE06 wasn't run in that cell, and its energies at those charges are given the same changes. Any other charge takes the change of the nearest one that was repeated.", "As the Fermi level rises through the gap, the defect's charge goes from 0 to −1. (0/−1) lies 1.61 eV above the valence-band top and 0.65 eV below the conduction-band bottom. No positive state was found to be stable in the gap (though the crossing (+1/0) lies only 0.30 eV inside the valence band).", "Counting from the valence-band top, the study from r²SCAN's energies, in the same gap, has (0/−1) at 1.70 eV.", "At a charge of 0, with two unpaired electrons and 93% of the atoms' spin on one V, it has 4 P at 2.37 Å, where Ga had 4 P at 2.36 Å. At a charge of −1, with three unpaired electrons and 82% of the atoms' spin on one V, it has 4 P at 2.39 Å, where Ga had 4 P at 2.36 Å.", "In HSE06 some of the charge is in a band at a charge of −3, so that state is left out.", "The defect's own relaxation in HSE06 gained 0.01 eV at +2, 0.01 eV at +1, 0.01 eV at 0, 0.01 eV at −1, 0.01 eV at −2 and 0.02 eV at −4.", "At a charge of −1 the defect can capture a hole from the valence-band top, which frees 1.61 eV. The atoms then move, by 2.1 amu^½ Å in mass-weighted distance, and give 0.21 eV to phonons, so the emission peaks at 1.40 eV. Of that relaxation, 0.04 eV is the correction for the cell's size, mostly for the ions' polarisation beyond it. The motion and its forces are only those within the cell. By the forces that set off that motion, the phonons' mean energy is 29 meV, and so the Huang–Rhys factor is 7.1. That makes the band 0.18 eV wide at half its height in the cold, and 0.26 eV at 300 K. The two states' parabolas cross 2.4 eV up, which is the classical barrier to capture without light. Any error in HSE06's gap passes into these energies. Stiff modes rule the phonons' mean energy, so the Huang–Rhys factor is a lower bound. This isn't the light of a transition within V's own d or f shells, which wasn't calculated. This hybrid's light, as it's calculated here, wasn't checked against measurement.", "Where V has a partly filled d or f shell, its levels are less sure, since its starting structures and spins come from semilocal functionals, and a hybrid too can misplace such a shell."], "on DD-RSH-CAM": ["Our DFT code then relaxed the perfect cell and eight of the defect's structures in DD-RSH-CAM, on the same lattice. The perfect cell's atoms hardly moved. The valence-band top is the perfect cell's highest level, moved by DD-RSH-CAM's step from its k-point to the true top, and the gap of 2.3 eV is DD-RSH-CAM's by our DFT code. DD-RSH-CAM's share of exact exchange falls from 100% at short range to 11% at long range, which is the inverse of the crystal's electronic permittivity, and is half way between at 0.4 Å.", "At each structure's end our DFT code searched for a lower electronic state, with the net spin free. The atoms were held in that search, so it can miss a state that is lower only once they have moved. At a charge of +2 it found a state 0.32 eV lower, with a net moment of 2.0 μB, which isn't counted, since a carrier is in a band or a wide orbital there, which gains too much by exchange with itself in so small a cell. At a charge of +1 it found a state 0.23 eV lower, with a net moment of 3.0 μB, which isn't counted, since a carrier is in a band or a wide orbital there, which gains too much by exchange with itself in so small a cell. At a charge of −4 it found a state 0.84 eV lower, with a net moment of 4.0 μB, which isn't counted, since a carrier is in a band or a wide orbital there, which gains too much by exchange with itself in so small a cell.", "With r²SCAN, VASP also relaxed the states that are stable or nearly so in a larger supercell, of 128 atoms whose images lie 15.4 Å apart, and corrected them likewise. That changed their energies by +0.02 eV at 0 and +0.06 eV at −1. One more state was run in that cell, but at a charge of +1, a carrier that was held in the first cell didn't stay localised there by our test, which can be too strict, so its energy is less sure. DD-RSH-CAM wasn't run in that cell, and its energies at those charges are given the same changes. Any other charge takes the change of the nearest one that was repeated.", "As the Fermi level rises through the gap, the defect's charge goes from 0 to −1. (0/−1) lies 1.62 eV above the valence-band top and 0.70 eV below the conduction-band bottom. No positive state was found to be stable in the gap.", "Counting from the valence-band top, the study from r²SCAN's energies, in HSE06's gap of 2.3 eV, has (0/−1) at 1.70 eV. That puts (0/−1) 0.56 eV below HSE06's conduction-band bottom.", "At a charge of 0, with two unpaired electrons and 94% of the atoms' spin on one V, it has 4 P at 2.38 Å, where Ga had 4 P at 2.36 Å. At a charge of −1, with three unpaired electrons and 86% of the atoms' spin on one V, it has 4 P at 2.41 Å, where Ga had 4 P at 2.36 Å.", "In DD-RSH-CAM some of the charge is in a band at a charge of −3, so that state is left out.", "The defect's own relaxation in DD-RSH-CAM gained 0.02 eV at +2, 0.01 eV at +1, 0.01 eV at 0, 0.03 eV at −1, 0.02 eV at −2 and 0.11 eV at −4.", "At a charge of −1 the defect can capture a hole from the valence-band top, which frees 1.62 eV. The atoms then move, by 2.2 amu^½ Å in mass-weighted distance, and give 0.23 eV to phonons, so the emission peaks at 1.39 eV. Of that relaxation, 0.04 eV is the correction for the cell's size, mostly for the ions' polarisation beyond it. The motion and its forces are only those within the cell. By the forces that set off that motion, the phonons' mean energy is 31 meV, and so the Huang–Rhys factor is 7.4. That makes the band 0.20 eV wide at half its height in the cold, and 0.27 eV at 300 K. The two states' parabolas cross 2.1 eV up, which is the classical barrier to capture without light. Any error in DD-RSH-CAM's gap passes into these energies. Stiff modes rule the phonons' mean energy, so the Huang–Rhys factor is a lower bound. This isn't the light of a transition within V's own d or f shells, which wasn't calculated. This hybrid's light, as it's calculated here, wasn't checked against measurement.", "Where V has a partly filled d or f shell, its levels are less sure, since its starting structures and spins come from semilocal functionals, and a hybrid too can misplace such a shell."]}, "run_times": ["HSE06 single point, with a search for lower states, in our DFT code, 2 runs (54 atoms): 12 to 13 s each on one H200.", "HSE06 relaxation, with a search for lower states, in our DFT code, 8 runs (54 atoms): 13 to 36 s each on one H200.", "HSE06 band edges of the host in our DFT code (2 atoms): 6 s on 16 vCPUs (AMD EPYC).", "HSE06 relaxation, with a search for lower states, in our DFT code (54 atoms): 19 s on one H100.", "DD-RSH-CAM single point, with a search for lower states, in our DFT code, 2 runs (54 atoms): 22 to 31 s each on one H200.", "DD-RSH-CAM relaxation, with a search for lower states, in our DFT code, 9 runs (54 atoms): 11 to 62 s each on one H200.", "DD-RSH-CAM band edges of the host in our DFT code (2 atoms): 7 s on 16 vCPUs (AMD EPYC).", "HSE06 relaxation, with a search for lower states, in our DFT code (54 atoms): 774 s on 8 vCPUs (Intel Xeon).", "DD-RSH-CAM relaxation, with a search for lower states, in our DFT code (54 atoms): 547 s on 8 vCPUs (AMD EPYC).", "HSE06 single point of a reference in our DFT code, 2 runs (1 to 4 atoms): 14 to 24 s each on 8 vCPUs (AMD EPYC).", "r²SCAN single point, with a search for lower states, in our DFT code, 3 runs (54 atoms): 23 to 52 s each on 8 vCPUs (AMD EPYC).", "r²SCAN single point of a reference in our DFT code, 2 runs (1 to 4 atoms): 3 to 4 s each on 8 vCPUs (AMD EPYC)."]}